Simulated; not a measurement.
{"formula": "Sr2H3I", "space_group": "P-3m1", "property": "refractive index and optical absorption", "method": {"name": "r²SCAN by independent particles, moved to HSE06's gap, without excitons, local fields, phonons or spin–orbit coupling", "program": "dft", "known_error": "In our tests on 54 crystals with direct gaps over 1.2 eV, it missed the refractive index measured below the gap by 3% on average, while Abbe numbers were about a quarter too high, and absorption near the edge was often only half the measured."}, "notes": ["If p, d or f levels of I form a band edge, spin–orbit coupling mixes them, which can shrink the spread between polarisations.", "The onsets share the error of HSE06's gap. In our tests on 150 semiconductors to which it gave 1 to 4 eV, HSE06 missed the measured gap by 0.3 eV on average, and was up to about 1 eV too narrow in ionic ones.", "The remaining notes are on the crystal's structure and ground state.", "The gap in r²SCAN is typically 20 to 30% too narrow, by our tests."], "values": {"refractive_index_at_long_wavelengths": 2.03, "electronic_permittivity": 4.12, "refractive_index_at_589_nm": 2.11, "refractive_index_at_589_nm_by_polarisation": {"across c": 2.12, "along c": 2.09}, "birefringence_at_long_wavelengths": 0.019, "birefringence_at_589_nm": 0.036, "abbe_number": 17, "onset_of_direct_absorption_at_1_per_μm_eV": 3.59, "onset_above_band_gap_eV": 0.6, "onset_of_direct_absorption_at_10_per_μm_eV": 3.88, "direct_absorption_at_589_nm_per_μm": 0, "efficiency_of_an_ideal_solar_cell_0.5_μm_thick_by_direct_absorption_percent": 0.7}, "structure": {"cell": {"a": 4.237, "c": 7.672}, "sites": [["Sr", "2d", "1/3", "2/3", 0.1785], ["H", "1a", 0, 0, 0], ["H", "2d", "1/3", "2/3", 0.8568], ["I", "1b", 0, 0, 0.5]], "relaxed_in": "r²SCAN", "starting_structure": "a calculated one from the Materials Project"}, "ground_state": {"method": "r²SCAN", "program": "dft", "energy_above_hull_meV_per_atom": 2, "magnetic_order": "none"}, "notes_on_the_results": {"notes": ["Every transition is moved up by 0.36 eV, which makes the least direct gap 3.59 eV, as in HSE06. The band gap in HSE06 is 3.00 eV, and without phonons nothing is absorbed between the two.", "The transition across r²SCAN's least direct gap, at A, is allowed: its Kane energy 2|p|²/m is 9.64 eV, as a mean over polarisations (14 across c and 0.00 along c). That is summed over the 2 transitions within about 0.03 eV of the lowest.", "Some polarisation reaches 1 per μm at 3.59 eV, and at 3.86 eV all of them do, a spread of 0.27 eV. By axis, it is first reached at 3.59 eV across c and 3.86 eV along c.", "Up to 11 eV, the mean ε₂, smoothed, has a peak of 9.6 at 6.5 eV.", "Sunlight (AM1.5G) offers 1.9 mA/cm² above the band gap of 3.00 eV, of which a film 500 nm thick on a mirror, with no reflection at its front, absorbs 0.3 by direct transitions. With only the radiative loss of a perfect absorber with that gap, a film's efficiency would be 0.7%. With so indirect a gap a real film also absorbs with a phonon's help, as silicon does, and could be far more efficient."]}, "run_times": {"this_property": ["HSE06 single point with band energies (6 atoms, 81 k-points, bands at 5 k-points): 9 s on 16 vCPUs (AMD EPYC).", "r²SCAN single point with independent-particle optics, 2 runs (6 atoms, 196 k-points): 4 s (1 k-point for the optics, 22 empty bands) and 1.8 min (34 empty bands) on 4 vCPUs (AMD EPYC).", "Together these used 9.7 vCPU-minutes."]}}